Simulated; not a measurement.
{"formula": "Ag5InCl12", "space_group": "P-1", "property": "magnetic ground state among collinear orders", "method": {"name": "r²SCAN+rVV10", "program": "dft", "known_error": "On insulators without a U in our tests, it told rightly whether a magnet has a net moment or is an antiferromagnet in 124 of 135, missed measured ordered moments by 0.4 μB on average, and gave an order to 9 of 22 that really have none. Its competing phases and elements may have used any of our builds. Put on one zero, their energies agreed within 0.13 meV per atom in nine of ten, but about one magnetic run in fifty ended in another state."}, "notes": ["The moments are spins alone, and a site's is that within a sphere whose radius is about 0.4 of its atom's shortest bond.", "A label such as Ag5 counts that element's sites, in the structure's order.", "Without a U, the gap in r²SCAN+rVV10 of a compound with moments on an open d shell can be several times too narrow."], "caution": "Some of these results are doubtful; see the notes after them.", "structure": {"cell": {"a": 6.938, "b": 10.884, "c": 12.191, "alpha": 107.31, "beta": 99.04, "gamma": 90.01}, "sites": [["Ag", "2i", 0.2491, 0.0836, 0.4996], ["Ag", "2i", 0.2495, 0.0845, 0.0002], ["Ag", "2i", 0.2493, 0.4156, 0.0003], ["Ag", "2i", 0.2504, 0.4161, 0.4998], ["Ag", "2i", 0.2497, 0.7499, 0.4998], ["In", "2i", 0.2507, 0.7498, 0.9994], ["Cl", "2i", 0.0368, 0.2106, 0.8815], ["Cl", "2i", 0.0765, 0.8699, 0.8715], ["Cl", "2i", 0.0766, 0.5443, 0.8715], ["Cl", "2i", 0.1635, 0.6249, 0.6253], ["Cl", "2i", 0.1636, 0.2918, 0.6269], ["Cl", "2i", 0.1639, 0.9597, 0.6269], ["Cl", "2i", 0.3363, 0.208, 0.3727], ["Cl", "2i", 0.336, 0.5402, 0.3727], ["Cl", "2i", 0.3368, 0.875, 0.3744], ["Cl", "2i", 0.424, 0.6298, 0.1277], ["Cl", "2i", 0.4242, 0.9552, 0.1277], ["Cl", "2i", 0.4618, 0.2899, 0.1197]], "relaxed_in": "r²SCAN+rVV10", "starting_structure": "a calculated one from the Alexandria database"}, "values": {"magnetic_order": "ferromagnetic", "kind_of_order_is_decided_in_this_method": false, "net_moment_μB_per_formula_unit": 3.98, "magnetisation_T": 0.11, "site_moments_μB": {"Ag5": 0.38, "Ag4": 0.38, "Ag1": 0.38, "Ag2": 0.22, "Ag3": 0.23, "Cl11": 0.09, "Cl3": 0.09, "Cl4": 0.26, "Cl9": 0.26, "Cl6": 0.25, "Cl8": 0.25, "Cl5": 0.25, "Cl7": 0.25, "Cl1": 0.11, "Cl12": 0.11, "Cl10": 0.09, "Cl2": 0.09}, "list_of_orders_from_another_structure_or_filling": [{"order": "parallel spins", "energy_meV_per_magnetic_atom": 0}, {"order": "spins opposed in none of the Ag–Ag pairs at 3.75 Å and half at 6.04 Å", "energy_meV_per_magnetic_atom": 1.6}, {"order": "spins opposed in none of the Ag–Ag pairs at 3.75 Å and all at 6.04 Å", "energy_meV_per_magnetic_atom": 3.6}, {"order": "spins opposed in 1/3 of the Ag–Ag pairs at 3.75 Å and none at 6.04 Å", "energy_meV_per_magnetic_atom": 7.7}, {"order": "spins opposed in all of the Ag–Ag pairs at 3.75 Å and all at 6.04 Å", "energy_meV_per_magnetic_atom": 17.3}]}, "ground_state": {"method": "r²SCAN+rVV10", "program": "dft", "energy_above_hull_meV_per_atom": 21}, "notes_on_the_results": {"notes": ["By their coarse meshes of k-points, the list's energies can be several meV off.", "The runs in the list of orders had another structure, spin state or filling of the orbitals than the ground state, so their energies don't measure the coupling of its spins.", "The crystal's relaxation began in space group C2/m with 18 atoms in the primitive cell, and didn't keep that symmetry.", "The magnetic order is undecided, since the lowest states are too close to rank with confidence. One of them has opposed spins and no net moment, and the values are for another.", "This is the lowest state found from 37 collinear starts. The list's distances and energies, per Ag, are from rougher runs with fewer k-points, on the structure to which parallel spins first relaxed. With the two compared states relaxed and with the full k-points, the best other state of short period (spins opposed in none of the pairs at 3.75 Å and all at 6.04 Å) lies 0.7 meV per Ag higher. An order that turns over less often, as with two layers up and two down, or unevenly, as with one spin in four, lies closer to parallel spins, at +0.5 meV per Ag with the full k-points, but isn't counted as the best other state. The list leaves out further states, from +8.3 up.", "Parallel spins gain 67 meV per Ag by a distortion that changes the crystal's symmetry, to which an opposed order led, and the comparison allows for that."]}}